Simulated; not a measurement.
{"formula": "Ba3Gd2P4S16", "space_group": "Pbcn", "property": "cell", "units": {"volume": "Å³ per atom", "a": "Å", "b": "Å", "c": "Å"}, "notes": ["A calculated cell leaves out zero-point and thermal expansion, unless its method names them.", "The starting structure is a measured one from the Crystallography Open Database, with 100 atoms in the primitive cell.", "Each ground state has the lowest of a few collinear magnetic orders, which needn't be the real crystal's.", "A method without structure_from relaxed the crystal itself. Its time sums all of its runs on this crystal, with any search of magnetic orders. A method with structure_from starts from that ground state, whose runs its time leaves out, and so does one with relaxed_again_from, which then relaxes the crystal by its own method. Runs on elements and free atoms, which many crystals share, are mostly left out too. Machines differ, so like runs' times can differ severalfold. K-points are counted before symmetry."], "calculated": {"the local density approximation": [{"method": "LDA", "program": "our DFT code", "values": {"volume": 23.23, "a": 18.651, "b": 10.063, "c": 12.379}, "magnetic_order": "antiferromagnetic, undecided", "vCPU_hours": 19, "longest_run": "Our DFT code, LDA single point with band energies (100 atoms, 16 k-points, bands at 19 k-points, spin-polarised): 11 min on 16 vCPUs (Intel Xeon)"}], "GGAs": [{"method": "BLYP", "program": "our DFT code", "values": {"volume": 28.18, "a": 19.99, "b": 10.698, "c": 13.176}, "magnetic_order": "antiferromagnetic, undecided", "vCPU_hours": 23, "longest_run": "Our DFT code, BLYP single point (100 atoms, 18 k-points, spin-polarised): 14 min on 16 vCPUs (Intel Xeon)"}, {"method": "PBE", "program": "VASP 6.6.1", "values": {"volume": 26.11, "a": 19.435, "b": 10.454, "c": 12.85}, "magnetic_order": "antiferromagnetic"}, {"method": "PBE", "program": "our DFT code", "values": {"volume": 26.1, "a": 19.433, "b": 10.454, "c": 12.848}, "magnetic_order": "antiferromagnetic, undecided", "vCPU_hours": 17, "longest_run": "Our DFT code, PBE single point with band energies (100 atoms, 18 k-points, bands at 20 k-points, spin-polarised): 6.6 min on 16 vCPUs (AMD EPYC)"}, {"method": "PBEsol", "program": "our DFT code", "values": {"volume": 24.28, "a": 18.936, "b": 10.214, "c": 12.554}, "magnetic_order": "antiferromagnetic, undecided", "vCPU_hours": 19, "longest_run": "Our DFT code, PBEsol single point with band energies (100 atoms, 18 k-points, bands at 20 k-points, spin-polarised): 13 min on 16 vCPUs (Intel Xeon)"}, {"method": "PBEsol", "program": "VASP 6.6.1", "values": {"volume": 24.3, "a": 18.936, "b": 10.217, "c": 12.56}, "magnetic_order": "antiferromagnetic"}, {"method": "revPBE", "program": "our DFT code", "values": {"volume": 27.55, "a": 19.825, "b": 10.633, "c": 13.068}, "magnetic_order": "antiferromagnetic, undecided", "vCPU_hours": 23, "longest_run": "Our DFT code, revPBE single point (100 atoms, 18 k-points, spin-polarised): 13 min on 16 vCPUs (Intel Xeon)"}, {"method": "RPBE", "program": "our DFT code", "values": {"volume": 28.04, "a": 19.968, "b": 10.686, "c": 13.14}, "magnetic_order": "antiferromagnetic, undecided", "vCPU_hours": 23, "longest_run": "Our DFT code, RPBE single point with band energies (100 atoms, 18 k-points, bands at 20 k-points, spin-polarised): 20 min on 16 vCPUs (Intel Xeon)"}], "GGAs with dispersion forces": [{"method": "BEEF-vdW", "program": "VASP 6.6.1", "values": {"volume": 26.51, "a": 19.554, "b": 10.486, "c": 12.926}, "magnetic_order": "antiferromagnetic, undecided"}, {"method": "optB88-vdW", "program": "VASP 6.6.1", "values": {"volume": 25.11, "a": 19.176, "b": 10.305, "c": 12.708}, "magnetic_order": "antiferromagnetic"}, {"method": "PBE+D3", "program": "our DFT code", "values": {"volume": 24.37, "a": 18.983, "b": 10.212, "c": 12.57}, "magnetic_order": "antiferromagnetic, undecided", "vCPU_hours": 18, "longest_run": "Our DFT code, PBE+D3 single point (100 atoms, 18 k-points, spin-polarised): 9.2 min on 16 vCPUs (Intel Xeon)"}, {"method": "rev-vdW-DF2", "program": "VASP 6.6.1", "values": {"volume": 24.78, "a": 19.087, "b": 10.264, "c": 12.65}, "magnetic_order": "antiferromagnetic"}, {"method": "revPBE+D3", "program": "our DFT code", "values": {"volume": 23.95, "a": 18.87, "b": 10.153, "c": 12.499}, "magnetic_order": "antiferromagnetic, undecided", "vCPU_hours": 18, "longest_run": "Our DFT code, revPBE+D3 single point (100 atoms, 16 k-points, spin-polarised): 8.8 min on 16 vCPUs (Intel Xeon)"}, {"method": "rVV10", "program": "VASP 6.6.1", "values": {"volume": 25.35, "a": 19.248, "b": 10.334, "c": 12.744}, "magnetic_order": "antiferromagnetic"}, {"method": "vdW-DF-cx", "program": "VASP 6.6.1", "values": {"volume": 24.33, "a": 18.961, "b": 10.202, "c": 12.577}, "magnetic_order": "antiferromagnetic"}, {"method": "vdW-DF2", "program": "VASP 6.6.1", "values": {"volume": 27.31, "a": 19.767, "b": 10.579, "c": 13.062}, "magnetic_order": "antiferromagnetic, undecided"}, {"method": "vdW-DF3-opt2", "program": "VASP 6.6.1", "values": {"volume": 24.54, "a": 19.021, "b": 10.229, "c": 12.612}, "magnetic_order": "antiferromagnetic"}], "meta-GGAs": [{"method": "r²SCAN", "program": "our DFT code", "values": {"volume": 25.58, "a": 19.313, "b": 10.374, "c": 12.767}, "magnetic_order": "antiferromagnetic, undecided", "vCPU_hours": 26, "longest_run": "Our DFT code, r²SCAN single point with band energies (100 atoms, 18 k-points, bands at 21 k-points, spin-polarised): 19 min on 16 vCPUs (Intel Xeon)"}, {"method": "r²SCAN", "program": "VASP 6.6.1", "values": {"volume": 25.56, "a": 19.315, "b": 10.366, "c": 12.767}, "magnetic_order": "antiferromagnetic, undecided"}, {"method": "r²SCAN+D3", "program": "our DFT code", "values": {"volume": 24.85, "a": 19.126, "b": 10.268, "c": 12.652}, "magnetic_order": "antiferromagnetic, undecided", "vCPU_hours": 25, "longest_run": "Our DFT code, r²SCAN+D3 single point with band energies (100 atoms, 18 k-points, bands at 28 k-points, spin-polarised): 16 min on 16 vCPUs (Intel Xeon)"}, {"method": "r²SCAN+D4", "program": "our DFT code", "values": {"volume": 25.04, "a": 19.175, "b": 10.295, "c": 12.684}, "magnetic_order": "antiferromagnetic, undecided", "vCPU_hours": 25, "longest_run": "Our DFT code, r²SCAN+D4 single point with band energies (100 atoms, 18 k-points, bands at 21 k-points, spin-polarised): 14 min on 16 vCPUs (Intel Xeon)"}, {"method": "r²SCAN+rVV10", "program": "our DFT code", "values": {"volume": 24.87, "a": 19.131, "b": 10.272, "c": 12.658}, "magnetic_order": "antiferromagnetic, undecided", "vCPU_hours": 24, "longest_run": "Our DFT code, r²SCAN+rVV10 single point with band energies (100 atoms, 18 k-points, bands at 20 k-points, spin-polarised): 8.7 min on 16 vCPUs (Intel Xeon)"}], "hybrid functionals": [{"method": "B3LYP", "program": "our DFT code", "values": {"volume": 27.52, "a": 19.81, "b": 10.587, "c": 13.122}, "magnetic_order": "antiferromagnetic, undecided", "vCPU_hours": 90, "longest_run": "Our DFT code, B3LYP single point (100 atoms, 2 k-points, spin-polarised): 40 min on 32 vCPUs (Intel Xeon)"}, {"method": "HSE06", "program": "our DFT code", "values": {"volume": 25.91, "a": 19.363, "b": 10.39, "c": 12.882}, "magnetic_order": "antiferromagnetic, undecided", "vCPU_hours": 77, "longest_run": "Our DFT code, HSE06 single point (100 atoms, 2 k-points, spin-polarised): 51 min on 32 vCPUs (Intel Xeon)"}, {"method": "HSE06+D3", "program": "our DFT code", "values": {"volume": 23.95, "a": 18.854, "b": 10.112, "c": 12.561}, "magnetic_order": "antiferromagnetic, undecided", "vCPU_hours": 74, "longest_run": "Our DFT code, HSE06+D3 single point (100 atoms, 2 k-points, spin-polarised): 34 min on 32 vCPUs (Intel Xeon)"}, {"method": "HSEsol", "program": "our DFT code", "values": {"volume": 24.66, "a": 19.019, "b": 10.222, "c": 12.685}, "magnetic_order": "antiferromagnetic, undecided", "vCPU_hours": 739, "longest_run": "Our DFT code, HSEsol relaxation (100 atoms, 2 k-points, spin-polarised, 7 steps): 8.2 h on 32 vCPUs (Intel Xeon)"}, {"method": "PBE0", "program": "our DFT code", "values": {"volume": 25.86, "a": 19.35, "b": 10.384, "c": 12.871}, "magnetic_order": "antiferromagnetic, undecided", "vCPU_hours": 83, "longest_run": "Our DFT code, PBE0 single point (100 atoms, 2 k-points, spin-polarised): 62 min on 32 vCPUs (Intel Xeon)"}, {"method": "r²SCAN0", "program": "our DFT code", "values": {"volume": 25.58, "a": 19.292, "b": 10.341, "c": 12.824}, "magnetic_order": "antiferromagnetic, undecided", "vCPU_hours": 86, "longest_run": "Our DFT code, r²SCAN0 single point (100 atoms, 2 k-points, spin-polarised): 47 min on 32 vCPUs (Intel Xeon)"}, {"method": "r²SCANh", "program": "our DFT code", "values": {"volume": 25.63, "a": 19.301, "b": 10.345, "c": 12.835}, "magnetic_order": "antiferromagnetic, undecided", "vCPU_hours": 63, "longest_run": "Our DFT code, r²SCANh single point (100 atoms, 2 k-points, spin-polarised): 27 min on 32 vCPUs (Intel Xeon)"}]}, "without_a_value": [{"methods": ["AM05 in VASP", "optB86b-vdW in VASP", "r²SCAN in ABINIT"], "why": "It gave no result. It was stopped before it finished."}, {"methods": ["LAK in VASP"], "why": "It gave no result. VASP ran short of memory."}, {"methods": ["SCAN in VASP"], "why": "Our set-up doesn't run it."}, {"methods": ["revTPSS in VASP"], "why": "Our set-up doesn't run it."}, {"methods": ["MS2 in VASP"], "why": "Our set-up doesn't run it."}, {"methods": ["r²SCAN-L in VASP"], "why": "Our set-up doesn't run it."}, {"methods": ["OFR2 in VASP"], "why": "Our set-up doesn't run it."}]}